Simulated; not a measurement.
{"formula": "SrCaIn4O8", "space_group": "R3m", "property": "Bader charges", "method": {"name": "r²SCAN, with Bader's analysis of the density", "program": "our DFT code", "known_error": "In our tests on over 100 crystals, our DFT code's and VASP's mean charges of an element differed by 0.01 e in the median, and by about 0.3 e at most, in perchlorates, where our DFT code's match a calculation with all the electrons."}, "notes": ["Sites are numbered by element in the order of the structure's list, and are given only where an element's atoms differ by 0.05 e or more.", "A Bader charge is not an oxidation state: in a salt it's usually smaller, and in an alloy it also counts how the atoms share the space.", "Our own script averages the atoms' charges, and gives any maximum of the density on a bond between two like atoms of a non-metal or metalloid to those atoms.", "The remaining notes are on the crystal's structure and ground state.", "The gap of an oxide of Zn, Cd, In or tetravalent Sn in r²SCAN is often half the real one."], "values": {"mean_charges_e": {"Sr": 1.58, "Ca": 1.57, "In": 1.9, "O": -1.34}, "charges_of_unlike_sites_e": {"In1": 1.83, "In2": 1.92, "O1": -1.35, "O2": -1.3, "O3": -1.32, "O4": -1.37}, "mean_basin_volumes_Å3": {"Sr": 18.3, "Ca": 11.3, "In": 13.3, "O": 15.3}}, "structure": {"cell": {"a": 6.607, "c": 16.298}, "sites": [["Sr", "3a", 0, 0, 0], ["Ca", "3a", 0, 0, 0.3765], ["In", "3a", 0, 0, 0.7591], ["In", "9b", 0.1633, 0.8367, 0.2121], ["O", "3a", 0, 0, 0.1429], ["O", "3a", 0, 0, 0.6235], ["O", "9b", 0.1592, 0.8408, 0.4697], ["O", "9b", 0.1865, 0.8135, 0.9494]], "relaxed_in": "r²SCAN", "starting_structure": "a calculated one from the Alexandria database"}, "ground_state": {"method": "r²SCAN", "program": "our DFT code", "energy_above_hull_meV_per_atom": 104, "magnetic_order": "none"}, "run_times": {"this_property": ["Our DFT code, r²SCAN single point with Bader charges (14 atoms, 6×6×6 k-mesh): 24 s on 4 vCPUs (AMD EPYC)."]}}